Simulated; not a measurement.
{"formula": "Ac3CoO6", "space_group": "Cmc2_1", "property": "band gap", "method": {"name": "HSE06, without phonons or spin–orbit coupling, but for the values that name the coupling", "program": "dft", "known_error": "In our tests on 44 magnetic insulators of 3d metals, HSE06 missed the measured gap, mostly an edge of absorption, by 0.7 eV on average, and was usually too wide."}, "notes": ["HSE06's band edges were sought on its k-mesh, at points where the ground state's bands lie at or near their edges, and where its own levels pointed to a narrower gap. So a place that symmetry doesn't fix is usually taken from those bands, and is only rough.", "Excitations within a partly filled d shell can absorb light far below this gap.", "That is with the moments along c, and is only an estimate, since a magnet's band edges may be other states in the two methods.", "Coordinates of k are in the reciprocal axes of the conventional cell.", "The remaining notes are on the crystal's structure and ground state.", "r²SCAN+U can choose the wrong magnetic order, or give one to a crystal that really has none."], "caution": "The crystal's structure or ground state is in some doubt; see the notes after the results.", "values": {"band_gap_eV": 3.24, "gap_type": "direct", "valence_top_at": "near k = (0, 0.24, 0)", "conduction_bottom_at": "near k = (0, 0.24, 0)", "least_direct_gap_eV": 3.24, "band_gap_with_spin_orbit_eV": 3.19, "sizes_of_the_largest_moments_within_atomic_spheres_μB": {"Co": 2.86, "O": 0.26}}, "structure": {"cell": {"a": 9.746, "b": 12.212, "c": 5.852}, "sites": [["Co", "4a", 0, 0.1862, 0], ["Ac", "4a", 0, 0.3933, 0.4264], ["Ac", "8b", 0.1966, 0.1108, 0.4638], ["O", "4a", 0, 0.0512, 0.1388], ["O", "4a", 0, 0.2143, 0.6921], ["O", "8b", 0.1485, 0.2579, 0.1637], ["O", "8b", 0.1588, 0.4892, 0.6993]], "relaxed_in": "r²SCAN+U (U = 2.3 eV on Co)", "starting_structure": "a calculated one from the Alexandria database"}, "ground_state": {"method": "r²SCAN+U", "program": "dft", "energy_above_hull_meV_per_atom": 22, "band_gap_eV": 1.93, "band_gap_with_spin_orbit_eV": 1.88, "magnetic_order": "ferromagnetic", "kind_of_order_is_decided_in_this_method": false}, "notes_on_the_results": {"notes": ["Both edges belong to the minority spin.", "The conduction bands are as low at Γ, to within 0.01 eV.", "The gap with spin–orbit coupling is HSE06's, less the 0.05 eV that the coupling takes from the gap in r²SCAN+U on this structure.", "The remaining notes are on the crystal's structure and ground state.", "The magnetic order is undecided, since the lowest states are too close to rank with confidence."]}, "run_times": {"this_property": ["HSE06 single point with band energies (20 atoms, 3×3×3 k-mesh, bands at 1 k-point, spin-polarised): 80 s on 32 vCPUs (Intel Xeon)."]}}